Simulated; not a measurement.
{"formula": "LaTaRu", "space_group": "P4/nmm", "property": "optical response and colour of a metal", "method": {"name": "r²SCAN", "program": "dft", "known_error": "In our tests on 21 metals, its reflectance near 633 nm missed the measured one by 4 percentage points in the median, but by 19 to 28 in copper, TiN and AuAl₂, and in an earlier test by 38 in VN."}, "notes": ["The spectrum is that of independent particles, without local fields or spin–orbit coupling. The free electrons' damping isn't calculated, but taken as 0.1 eV. The transitions between bands are smeared by 0.1 eV, and their lifetimes, which would smooth peaks and dips, are left out.", "A reflectance is a flat surface's at normal incidence, and the colour is that of its mirror reflection in daylight. They and ε are means over polarisations. The film is free-standing and has that mean ε, and the sunlight is AM1.5G. The sphere is far smaller than the wavelength, and a value for a range is a mean over photon energy. The dip is the lowest clear local minimum from 390 to 750 nm, and its place is only rough.", "r²SCAN misplaces the f levels of La, so the transitions from or to them are unreliable.", "The lowest plasmon is taken as the first energy at which ε₁ rises through zero with an ε₂ under 2, or under 5 if that zero is sharp. The strongest peak of energy loss can lie far higher. Over 8 eV ε₁ often grazes zero, so the plasmon can be many eV wide, and another zero could have counted. Its energy hasn't been tested against measurement."], "values": {"unscreened_plasma_energy_of_free_electrons_eV": 4.45, "polarisation_of_plasmon_and_onset": "none, as they are those of the mean ε", "lowest_plasmon_eV": 12.84, "interband_onset_eV": null, "reflectance_percent": {"450 nm": 50, "550 nm": 54, "633 nm": 53, "650 nm": 53}, "permittivity_at_633_nm": {"ε1": 5.7, "ε2": 22}, "dip_in_reflectance": {"wavelength_nm": 470, "reflectance_percent": 49}, "interband_ε2": {"0.5 eV": 38, "0.75 eV": 25, "1 eV": 21, "1.25 eV": 24, "1.5 eV": 25, "2 eV": 22, "3 eV": 20, "5 eV": 10}, "colour_CIELAB": {"L*": 78, "a*": -1, "b*": 3, "C*": 3}, "sunlight_absorbed_by_an_opaque_piece_percent": 44, "daylight_through_a_10_nm_film_percent": 20, "width_of_hyperbolic_range_eV": 0.0, "absorption_of_a_small_sphere_in_water_um2_per_um3": {"400 to 700 nm": 11, "700 to 1350 nm": 5.3}, "mean_interband_ε2_from_800_to_2500_nm": 25}, "structure": {"origin_choice": 2, "cell": {"a": 4.516, "c": 6.797}, "sites": [["La", "2c", 0.25, 0.25, 0.3665], ["Ta", "2a", 0.75, 0.25, 0], ["Ru", "2c", 0.25, 0.25, 0.8156]], "relaxed_in": "r²SCAN", "starting_structure": "a calculated one from the Alexandria database"}, "ground_state": {"method": "r²SCAN", "program": "dft", "energy_above_hull_meV_per_atom": 112, "magnetic_order": "none"}, "notes_on_the_results": {"notes": ["The free electrons' plasma energy is 4.45 eV (4.5 across c and 4.4 along c). The mean ε₁ first rises through zero at 1.01 eV, but with an ε₂ of 23 that is too damped to count as a plasmon. The lowest zero that is sharp, or has little loss, is the plasmon at 12.84 eV.", "The mean ε₂ of the transitions between bands is already over 1 at 0.3 eV, the lowest energy that is looked at, so no onset is given. A clear window, in which it stays under 1 just above the plasmon, is looked for only where the plasmon lies under 5 eV.", "At 633 nm, by axis, ε is 10 + 22i across c and −2.8 + 23i along c. Depending on the polarisation, it reflects 50% across c and 58% along c, a contrast of 8 points.", "The absorption of a small sphere of it in water has no strong, clear peak between 0.5 and 5 eV, but rises to 52 μm² per μm³ by 5 eV. The sphere's plasmon needs ε₁ near −3.5 and a small ε₂.", "From 1.71 eV to 2.51 eV, ε₁ is negative for one polarisation and positive for another, and that is the widest of several such stretches. But to count as hyperbolic it has to be larger in size than ε₂ in both, and no such range is 0.05 eV wide. Within that stretch it comes nearest at 1.96 eV, where ε is 10 + 22i across c and −2.8 + 23i along c."]}, "run_times": {"this_property": ["r²SCAN single point with independent-particle optics (6 atoms, 490 k-points, 245-point k-mesh for the optics, 126 bands, k·p interpolation between the k-points): 73 s on 4 vCPUs (Intel Xeon)."]}}